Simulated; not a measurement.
{"step": "Mo(EtCp)* + O* → Mo(cyclo[C(CHCH3)CHCHCHCH])* + OH*", "abbreviations": {"EtCp": "ethylcyclopentadienyl, C7H9"}, "face": "Mo(110)", "about": "Part of a network of reactions for the thermal atomic layer deposition of Mo on itself. The slab was cut from the crystal at rev-vdW-DF2's lattice (a = 3.149 Å), and is 6.7 Å thick, with its lowest 50% of atoms held. In rev-vdW-DF2's tests of this slab with Cl, CO and an adatom, a finer k-mesh than the energies' moved an energy of adsorption by up to 0.03 eV (1.5%), a wider cell (where the site was the same) by 0.02 eV (0.8%), and more held layers by 0.02 eV (0.9%), where the percentages are of those energies' mean size. ", "method": "Plane-wave PAW DFT in our DFT code. rev-vdW-DF2 made the structures and vibrations, from starts that learned potentials proposed, and r²SCAN+rVV10, optB88-vdW and RPBE are single points on those structures. optB88-vdW is close kin to rev-vdW-DF2, so their agreement shows little, and RPBE has no dispersion, so it binds large fragments too weakly. A star marks what is adsorbed. Each fragment is alone in its cell on a clean face, where a film that grows is crowded and rough. Energies are electronic, with no zero-point energy unless they say so. The slab is Mo64, with its lowest 32 atoms held, in a cell of 1.12 nm² by 25 Å, with a dipole correction. Its k-mesh is 2×2 shifted for structures and 3×3 for energies, which are extrapolated from a Gaussian smearing of 0.2 eV. Each energy had a search for lower electronic states. rev-vdW-DF2's also tested for a magnet, and the other methods have spin only where it found one. Wavenumbers are with the slab held still, so by the reduced mass the stretch of a bond to one of its atoms is too low, by up to about half where that atom is much the lighter. Reactants and products are each at their lowest found, and apart, from runs that aren't among those timed here. Atoms count as bonded within 1.22 times the sum of their covalent radii plus 0.1 Å, and hollows of different stacking aren't told apart.", "search": "The learned potential PET-MAD began 18 scans and 40 guesses with the bonds half made, and refined the lowest, which it also tried at 24 other places. Another learned potential climbed from 32 copies of the lowest tops. DFT tried 4 of the lowest paths, and a lower one may exist. Moves between sites and conformers are taken to be faster than the step. One calculator jumped between all these structures, which is the likely cause of any warning on its trajectory's energy.", "known_errors": ["Against 15 barriers of small molecules on Ru, Rh, Ir and NiAl, derived from measurements (three are those of functionals that match molecular beams, one of them RPBE), the mean absolute error was 0.41 eV (46% of the mean size) in rev-vdW-DF2, 0.50 (55%) in r²SCAN+rVV10, 0.35 (39%) in optB88-vdW and 0.16 (18%) in RPBE. On average rev-vdW-DF2 put the 7 from the gas 0.56 eV (77%) too low, the 5 splittings on the surface 0.29 eV (31%) too low and the 3 recombinations 0.28 eV (22%) too high. In rev-vdW-DF2, 29 differences between them of over 0.2 eV (0.87 on average) were 58% off, and 86% had the right sign. So rev-vdW-DF2 missed our pass mark (0.2 eV and 25%, with differences under 50% off and 85% right in sign). RPBE met it. Trends between faces are barely tested. No measured case had a halogen, a precursor or a large ligand, or was on Mo or a silicide.", "In all 26 whole reactions that were checked against tabulated enthalpies (of metal halides, carbonyls and RuO₄), all four methods put the way from the gaseous precursor to the film too far uphill, by a mean 1.6 to 1.9 eV a molecule (47% to 57% of the mean size). Their spread doesn't show this error, and how it's shared among the steps is unknown.", "A random 162 steps were searched again on PET-MAD alone, about three times as hard and from another seed. In rev-vdW-DF2 its top was over 0.1 eV lower (about 14% of a typical barrier) in 24, and that much higher in 11. Only 10 of the lower ones were converged saddles that lead to the products, and those were at most 0.5 eV lower.", "As a test of the program alone, VASP made r²SCAN+rVV10 single points on the same structures for 1099 steps of smaller fragments without spin. Its barriers differed from our DFT code's by a mean 0.004 eV (0.6% of their mean size), and by at most 0.03."], "outcome": "The top is a saddle that was converged on DFT's forces, with a negative curvature along its mode. DFT relaxations from its two sides gave the structures before and after it. Those could stop at 0.05 eV/Å, so either may be a shelf and no true minimum.", "top_above_the_reactants_eV": {"rev-vdW-DF2": 1.56, "r²SCAN+rVV10": 1.64, "optB88-vdW": 1.52, "RPBE": 1.44, "range": "0.20 eV, 13% of their mean size (0.12 eV without RPBE)"}, "reaction_energy_eV": {"rev-vdW-DF2": 0.49, "r²SCAN+rVV10": 0.41, "optB88-vdW": 0.58, "RPBE": 0.71, "range": "0.30 eV, 55% of their mean size (0.17 eV without RPBE)", "signs": "agree"}, "rates": {"about": "By transition-state theory, at kT/h over the highest in free energy of the top and the two sides, with no tunnelling, diffusion or count of equivalent paths. Where two fragments meet, a constant is per site, and is to be multiplied by both coverages. The adsorbate's atoms vibrate harmonically on a rigid slab, with imaginary modes and those under 50 cm⁻¹ raised to that, which understates the entropy of what is loosely bound.", "°C": [200, 300, 400], "forward": {"rev-vdW-DF2_zero_point_change_to_the_top_eV": -0.08, "rev-vdW-DF2_prefactor_over_the_top_at_300_°C_per_s": "2.4e+12", "log10_rate_constant_per_s": {"rev-vdW-DF2": [-3.4, -0.6, 1.3], "r²SCAN+rVV10": [-4.2, -1.3, 0.7], "optB88-vdW": [-3.0, -0.3, 1.6], "RPBE": [-2.1, 0.4, 2.2], "range": [2.1, 1.7, 1.5], "range_without_RPBE": [1.2, 1.0, 0.9]}}, "backward": {"rev-vdW-DF2_zero_point_change_to_the_top_eV": -0.05, "rev-vdW-DF2_prefactor_over_the_top_at_300_°C_per_s": "6.6e+12", "log10_rate_constant_per_s": {"rev-vdW-DF2": [1.9, 3.8, 5.1], "r²SCAN+rVV10": [0.3, 2.5, 4.0], "optB88-vdW": [3.4, 5.0, 6.2], "RPBE": [5.6, 6.9, 7.7], "range": [5.3, 4.4, 3.7], "range_without_RPBE": [3.1, 2.5, 2.2]}}}, "in_rev-vdW-DF2": {"apart": {"Mo(EtCp)*": "Mo to 4 Mo; H to 1 Mo; C to 1 Mo (×3); C to 3 Mo; C to 2 Mo", "O*": "O to 3 Mo", "Mo(cyclo[C(CHCH3)CHCHCHCH])*": "Mo to 4 Mo; C to 2 Mo (×2); C to 1 Mo (×3); C to 3 Mo", "OH*": "O to 3 Mo"}, "along_the_path": {"before": {"eV_against_the_top_on_the_structures_mesh": -1.04, "parting_C6–H7_Å": 1.1, "forming_H7–O18_Å": 2.42, "bonded": "Mo to 4 Mo; C to 1 Mo (×2); C to 3 Mo; H to 1 Mo; O to 3 Mo"}, "top": {"eV_against_the_top_on_the_structures_mesh": 0.0, "parting_C6–H7_Å": 1.6, "forming_H7–O18_Å": 1.1, "bonded": "Mo to 4 Mo; C to 1 Mo (×2); C to 3 Mo; H to 1 Mo; O to 3 Mo"}, "after": {"eV_against_the_top_on_the_structures_mesh": 0.0, "parting_C6–H7_Å": 1.76, "forming_H7–O18_Å": 1.04, "bonded": "Mo to 4 Mo; C to 1 Mo (×2); C to 3 Mo; H to 1 Mo; O to 3 Mo"}}, "at_the_top": {"bonds_to_the_slab_Å": {"Mo1–Mo(s)": [2.37, 2.45, 2.69, 3.02], "C10–Mo(s)": [2.24], "C12–Mo(s)": [2.35, 2.5, 2.54], "H13–Mo(s)": [2.14], "C14–Mo(s)": [2.42], "O18–Mo(s)": [2.09, 2.11, 2.2]}, "own_bonds_Å": {"C2–C6": 1.5, "C6–C9": 1.39, "C9–C10": 1.46, "C10–C12": 1.49, "Mo1–C14": 2.41, "C12–C14": 1.5, "Mo1–C16": 2.19, "C9–C16": 1.46, "C14–C16": 1.46}, "bader_charge_e": -1.52, "bader_charges_e": {"Mo1": 0.24, "C2": 0.02, "C6": -0.13, "C9": -0.02, "C10": -0.25, "C12": -0.36, "C14": -0.25, "C16": -0.24, "O18": -1.17}, "work_function_eV": {"clean": 4.84, "with_it": 4.0}, "d_band_centre_of_the_bonded_atoms_when_clean_eV": -0.21, "largest_move_of_a_slab_atom_Å": 0.18, "wavenumbers_cm-1": "332i 88 102 106 135 151 162 208 210 233 272 304 346 351 387 455 499 534 583 621 657 671 723 748 813 869 883 904 917 980 994 1017 1017 1052 1101 1115 1164 1183 1250 1268 1310 1348 1384 1411 1441 1612 2597 2804 2921 2993 3000 3009 3035 3062", "structure_Å": "Mo1 0.00 0.00 1.85; C2 2.42 4.23 3.77; H3 2.45 4.67 2.75; H4 3.46 4.16 4.12; H5 1.90 4.96 4.41; C6 1.75 2.88 3.78; H7 2.37 2.34 2.41; H8 2.10 2.14 4.50; C9 0.48 2.70 3.23; C10 -0.21 3.65 2.35; H11 -0.19 4.71 2.65; C12 -1.50 3.05 1.93; H13 -2.43 3.67 2.15; C14 -1.57 1.68 2.56; H15 -2.53 1.29 2.90; C16 -0.37 1.53 3.38; H17 -0.36 0.94 4.31; O18 2.65 2.21 1.36; Mo(s) -1.68 1.27 0.18; Mo(s) -0.79 -1.37 -0.01; Mo(s) 1.10 1.22 0.15; Mo(s) 2.00 -1.36 0.05; Mo(s) 0.10 3.88 0.14; Mo(s) -2.63 3.85 0.03; Mo(s) 3.92 1.18 0.04; Mo(s) 2.81 3.84 0.03"}}, "doubts": ["Some of these results are doubtful; see the notes after them."], "notes_on_the_results": {"doubts": ["Mo(EtCp)* has a ring that lies on the slab, and holds its Mo by only one carbon, so it's well on the way to splitting.", "Mo(cyclo[C(CHCH3)CHCHCHCH])* has a ring that lies on the slab, and holds its Mo by only one carbon, so it's well on the way to splitting."]}, "run_times": ["a search for a fragment's poses with the learned potential PET-MAD (81 atoms): 628 s on 16 vCPUs (Intel Xeon).", "a search for a step's saddles with the learned potential PET-MAD (82 atoms): 1,277 s on 16 vCPUs (AMD EPYC).", "rev-vdW-DF2 search for a saddle and its ends in our DFT code, with the learned potential PET-MAD choosing the steps, 2 runs (82 atoms): 644 to 1,197 s each on 16 vCPUs (AMD EPYC).", "rev-vdW-DF2 relaxation of a slab in our DFT code (64 atoms): 29 s on 16 vCPUs (AMD EPYC).", "rev-vdW-DF2 single point on a slab in our DFT code, with a search for lower electronic states, 3 runs (64 to 82 atoms): 20 to 299 s each on 16 vCPUs (AMD EPYC).", "r²SCAN+rVV10 single point on a slab in our DFT code, with a search for lower electronic states, 2 runs (64 to 82 atoms): 166 to 178 s each on 16 vCPUs (AMD EPYC).", "optB88-vdW single point on a slab in our DFT code, with a search for lower electronic states, 2 runs (64 to 82 atoms): 41 to 55 s each on 16 vCPUs (AMD EPYC).", "RPBE single point on a slab in our DFT code, with a search for lower electronic states, 2 runs (64 to 82 atoms): 45 to 49 s each on 16 vCPUs (AMD EPYC).", "searches for saddles and their ends with a learned potential, and not DFT (82 atoms): 15 s on one shared H100.", "rev-vdW-DF2 force constants of an adsorbate by finite differences in our DFT code, 3 runs (82 atoms): 547 to 807 s each on 16 vCPUs (AMD EPYC, Intel Xeon)."]}